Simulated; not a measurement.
{"formula": "Mg4VO5", "space_group": "I4/m", "property": "magnetocrystalline anisotropy and orbital moments", "method": {"name": "r²SCAN with spin–orbit coupling, in the projected form, by second variation", "program": "dft", "known_error": "On insulators with first-row d³ or high-spin d⁵ ions in our tests, it missed the measured anisotropy by up to 0.35 meV per magnetic atom. On eight of those in the DFT code, second variation missed by up to 0.13 meV, which was half of that crystal's measured value, and gave the wrong sign for one with a tiny anisotropy. r²SCAN has no unique form for spins that can tilt. On 60 random magnets with small cells, in the DFT code but with older PAW data and coarser k-meshes, the spin–orbit part in its multicollinear form, which we trust less, differed from the projected form's by a median of 21%, and had the other sign for 6. In the projected form, second variation came within 10% of self-consistent runs for 56 of the 58 of those that had both."}, "notes": ["Spin–orbit coupling is added to the collinear state by second variation. In r²SCAN the spin moments within atomic spheres are V ±2.18 μB. This calculation leaves out the U, so its moments and gap differ from the ground state's. Without spin–orbit coupling, and on a rough k-mesh, the gap is about 2.1 eV.", "The anisotropy is for 0 K, and includes the dipolar energy. We haven't tested the orbital moments against measurements.", "The remaining notes are on the crystal's structure and ground state.", "In our tests on oxides, the gap in r²SCAN with a U missed measured ones by 0.5 eV on average, and was about as often too wide as too narrow.", "r²SCAN+U can choose the wrong magnetic order, or give one to a crystal that really has none."], "caution": "Some of these results are doubtful; see the notes after them.", "structure": {"cell": {"a": 6.692, "c": 4.237}, "sites": [["Mg", "8h", 0.1995, 0.3988, 0], ["V", "2a", 0, 0, 0], ["O", "2b", 0, 0, 0.5], ["O", "8h", 0.1035, 0.6944, 0]], "relaxed_in": "r²SCAN+U (U = 1 eV on V)", "starting_structure": "a calculated one from the Alexandria database"}, "values": {"anisotropy_constant_MJ_per_m3": -0.021, "anisotropy_energy_meV_per_magnetic_atom": -0.013, "easy_plane_at_right_angles_to": "c", "direction_is_clear_of_the_known_error": false, "orbital_moments_μB": {"spins along c": {"V": -0.022}, "spins along a": {"V": -0.022}}}, "ground_state": {"method": "r²SCAN+U", "program": "dft", "energy_above_hull_meV_per_atom": 12, "magnetic_order": "antiferromagnetic"}, "notes_on_the_results": {"notes": ["In the calculated order, spins are opposed in all of the V–V pairs at 4.24 Å and in half at 5.18 Å. The real crystal's pattern can be another.", "The spins come out lying in the plane at right angles to c. Along c they cost 0.0126 meV per magnetic atom more, so K = −0.0213 MJ/m³. K is less than semilocal functionals usually miss by in an insulator, so which direction is easier isn't settled.", "In meV per magnetic atom, the energy along a less that along c is made of +0.0015 from spin–orbit coupling in second variation and −0.0141 from the dipolar fields between the atoms (without a sample's shape). Half the change in each element's spin–orbit energy is Mg +0.0001, V +0.0014, O +0.0000. That splits what two elements cause together equally between them, and would add up to the first part if second order were exact.", "Orbital moments are means over a site's atoms, projected on orthogonalised (Löwdin) atomic orbitals, in second variation, and positive where parallel to the atom's spin.", "The dipolar part is summed over the spin density of the run without spin–orbit coupling. It leaves out each atom's field on itself, taking an atom to be all the points that lie nearest to it. With touching spheres as the atoms, it would be −0.0151 meV per magnetic atom, in place of −0.0141.", "In its projected form, r²SCAN sees the spin density only along the direction that is being tested, so a tilt of the spins away from that direction has no exchange field.", "The finest k-mesh has 216 points, with a smearing of 0.05 eV. The directions are compared by their free energies at that smearing. The PAW data and the cutoff, of 594 eV, are the defaults of the DFT code.", "The remaining notes are on the crystal's structure and ground state.", "The lowest calculated mixture of competing phases rests on the fitted energy of V, with which that metal's compounds are usually off by 0.1 eV for each of its atoms, and seldom by over 0.3. Alloys and other metal-rich compounds of V are left out in r²SCAN+U, and one of them might lower the mixture."]}, "run_times": {"this_property": ["r²SCAN single point (40 atoms, 3×3×3 k-mesh, spin-polarised): 11 s on 8 vCPUs (Intel Xeon).", "NumPy and SciPy, dipolar sum over the spin density: 17 s on 8 vCPUs (Intel Xeon).", "r²SCAN single point with force-theorem magnetic anisotropy, continued from the converged state (40 atoms, 3×3×3 k-mesh, 6×6×6 k-mesh for the non-self-consistent bands, spin-polarised): 2.5 min on 8 vCPUs (Intel Xeon).", "Together these used 23 vCPU-minutes."]}}